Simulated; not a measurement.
{"subject": "Diffusion of one Ge adatom on Os(0001)", "series": ["Adatoms on Os(0001), in which the adatom changes", "Ge adatoms on metals' close-packed faces, in which the substrate's metal changes"], "substrate": "The cell has Os₆₄ and one adatom, in 10.92 × 10.92 Å at 60°, and is 22.0 Å high. It was cut from the hcp crystal (a = 2.731 Å in r²SCAN+rVV10, and r²SCAN+rVV10's c/a of 1.578), with close-packed rows along x, and its lowest 32 atoms are held. The clean slab was relaxed in each semilocal method, also from one random shake, which found nothing lower by over 0.02 eV. No other reconstruction was tried, whatever the real face does.", "method": {"r²SCAN+rVV10": "Plane-wave PAW in the DFT code, with a cutoff of 570 eV (the middle of a smooth one), 3 × 3 k-points centred on Γ, Gaussian smearing of 0.15 eV extrapolated to zero, and a dipole correction. Sites and saddles were run without spin, unless a test of each found a lower magnetic state. Each site and saddle is converged to 0.03 eV/Å on DFT's own forces, and each saddle's DFT curvature along its path is negative or nearly zero, unless a doubt says otherwise. Forces had an SCF tolerance of 1e-6 eV an atom, which is looser than the default. Each energy had the default, and the program's search for lower electronic states.", "PBEsol": "Converged in the same way at its own lattice constant (-0.1%), with a cutoff of 420 eV. Its points began at r²SCAN+rVV10's, and it had no search of its own for other sites or paths.", "RPBE": "Converged in the same way at its own lattice constant (+1.2%), with a cutoff of 420 eV. Its points began at r²SCAN+rVV10's, and it had no search of its own for other sites or paths.", "search": "The learned potential PET-MAD-S v1.6.0, corrected to this case's 14 r²SCAN+rVV10 points, proposed the structures. From 6 unlike places it found 2 sites and traced 2 paths between sites, and 4 exchanges with one surface atom, of which DFT followed the lowest if it came within about 0.6 eV of the hops. Every energy here is DFT's, but which sites a saddle joins, and the stability of each point in other directions, rest on that corrected potential. An exchange that DFT didn't follow can still end far below the adatom's lowest site.", "left_out": "The energies have no zero-point or thermal part, and no spin–orbit coupling. The cell is neutral, and the surface has no defects but those named."}, "known_errors": ["Against 87 measured barriers on flat faces, mostly of metals, r²SCAN+rVV10's median error is 26% (0.08 eV), more often too high than too low, which misses our mark of 20%. Between cases that share an adatom or a substrate and differ by over 0.1 eV, it has the right order in 169 of 186 pairs, with a mean error of 47% of the mean difference. The measurements have errors too, and those of different laboratories sometimes differ severalfold. On the 67 that all three have, the median errors are 25% in r²SCAN+rVV10, 26% in PBEsol and 19% in RPBE.", "Against 26 measured adsorption energies of metal atoms, nearly all on metals, r²SCAN+rVV10's median error is 26% (0.53 eV; always guessing the measured median gives 15%), and it binds too strongly in 21. That misses our mark of 10%.", "A harder search from other starts, begun on another potential, was made for 24 random cases of this sort. It changed none of 31 barriers by over 0.03 eV, and 2 more had a value in only one of the searches. Rearranged structures are only met by chance, and it met one over 0.1 eV below the usual search's lowest in 1 of those cases. In one its lowest site was 1.6 eV (20%) higher.", "In 15 random cases on flat metals, two more layers with a finer k-mesh and more vacuum changed barriers by a mean of 0.01 eV (2% of their mean size) and at most 0.03 eV, and adsorption energies by a mean of 0.04 eV (1% or less of their mean size) and at most 0.14 eV. In 1 case the larger cell gave no barrier. In one more the two cells' lowest sites were unlike structures, 2.8 eV apart.", "In 11 random cases on flat metals, a wider cell changed barriers by a mean of 0.01 eV (3% of their mean size) and at most 0.07 eV, and adsorption energies by a mean of 0.04 eV (1% of their mean size) and at most 0.11 eV. In one more the two cells' lowest sites were unlike structures, 1.1 eV apart."], "meanings": "An adsorption energy is from the clean slab and the free atom, and is negative where the atom binds. A barrier for hopping is the highest saddle on the lowest route that was found from the adatom's lowest site to a copy of it, less that site's energy. A structure counts as rearranged, and not as a site, if an atom of the slab has left its place, or if the adatom lies over 2 Å below where it would touch the slab from above (by covalent radii).", "energies_eV": {"barrier for hopping, in the easiest direction": {"r²SCAN+rVV10": 0.29, "PBEsol": 0.251, "RPBE": 0.221}, "adsorption energy": {"r²SCAN+rVV10": -5.266, "PBEsol": -5.345, "RPBE": -4.446}}, "agreement_between_methods": ["The barrier for hopping spans 0.069 eV among these 3 methods, or 27% of their mean size.", "The adsorption energy spans 0.899 eV among these 3 methods, or 18% of their mean size.", "They agree on the sign of each energy that more than one of them gives."], "rates_per_second": {"about": "At 25, 100, 250 and 400 °C, for crossing one copy of that saddle from the site that its barrier counts from, by transition-state theory with no tunnelling or recrossing. Every method takes r²SCAN+rVV10's prefactors, which treat the adatom alone, on a held slab, as a quantum harmonic oscillator. The prefactors haven't been checked against measurements, and an error of 0.1 eV in a barrier changes a rate 49-fold at 25 °C and 5.6-fold at 400 °C.", "hopping, in the easiest direction": {"prefactor": "3.1e12, 3.1e12, 3.0e12, 3.0e12 (from vibrations of 3.3, 3.3 and 5.9 THz at the site, and 3.5 and 5.9 THz across the saddle)", "r²SCAN+rVV10": "3.8e7, 3.7e8, 4.9e9, 2.1e10", "PBEsol": "1.8e8, 1.2e9, 1.2e10, 4.0e10", "RPBE": "5.6e8, 3.2e9, 2.3e10, 6.7e10", "fastest_over_slowest": "15, 8.5, 4.6, 3.3"}}, "routes_in_r²SCAN+rVV10": {"barrier for hopping, in the easiest direction": "Routes of this height span the whole plane. On the corrected potential one of them has 2 moves, of 1.6 and 1.6 Å, and advances by (-2.7, 0.0) Å."}, "sites_and_saddles_in_r²SCAN+rVV10": {"lowest site": {"place": "an hcp hollow (above an atom of the second layer)", "nearest_neighbours_A": "3 Os at 2.51", "height_over_the_clean_slab's_outermost_atom_A": 1.9, "most_displaced_atom_of_the_slab": "Os, by 0.12 Å", "adatom's_Bader_charge_e": 0.25, "adatom's_Hirshfeld_moment_muB": 0.0, "change_in_the_work_function_eV": -0.13, "atoms_around_the_adatom_A": "Ge 0.00 0.00 0.00; Os 1.46 -0.84 -1.86; Os -1.46 -0.84 -1.86; Os 0.00 1.69 -1.86; Os 2.75 1.59 -1.90; Os 0.00 -3.18 -1.90; Os -2.76 1.59 -1.90; Os 0.00 0.00 -3.98"}, "saddle of the hop": {"energy_over_the_lowest_site_eV": 0.29, "place": "0.4 Å from a bridge", "nearest_neighbours_A": "2 Os at 2.48, 1 Os at 2.82", "height_over_the_clean_slab's_outermost_atom_A": 2.03, "most_displaced_atom_of_the_slab": "Os, by 0.08 Å", "adatom's_Bader_charge_e": 0.28, "adatom's_Hirshfeld_moment_muB": 0.0, "change_in_the_work_function_eV": -0.11, "adatom's_rough_share_of_the_motion_along_the_path": 0.96, "atoms_around_the_adatom_A": "Ge 0.00 0.00 0.00; Os 1.43 0.37 -1.99; Os -1.43 0.37 -1.99; Os 0.00 -1.98 -2.00; Os 0.00 2.78 -2.02; Os 2.74 -1.99 -2.04; Os -2.74 -1.99 -2.04"}, "other site 1": {"energy_over_the_lowest_site_eV": 0.273, "place": "an fcc hollow (above no atom of the second layer)", "nearest_neighbours_A": "3 Os at 2.55", "height_over_the_clean_slab's_outermost_atom_A": 2.01, "most_displaced_atom_of_the_slab": "Os, by 0.05 Å", "adatom's_Bader_charge_e": 0.28, "adatom's_Hirshfeld_moment_muB": 0.0, "change_in_the_work_function_eV": -0.09, "atoms_around_the_adatom_A": "Ge 0.00 0.00 0.00; Os -1.39 0.80 -1.97; Os 0.00 -1.61 -1.97; Os 1.39 0.81 -1.97; Os 2.75 -1.59 -2.02; Os 0.00 3.17 -2.02; Os -2.75 -1.59 -2.02"}}, "clean_surface": {"work_function_eV": {"r²SCAN+rVV10": 5.48, "PBEsol": 5.47, "RPBE": 5.2}, "top_layer's_d_band_centre_from_the_Fermi_level_eV": {"r²SCAN+rVV10": {"Os": -1.7}}}, "free_atom": {"moment_muB": {"r²SCAN+rVV10": 2.0, "PBEsol": 2.0, "RPBE": 2.0}}, "run_times": ["r²SCAN+rVV10 relaxation of a bulk metal in the DFT code (2 atoms): 18 s on 8 vCPUs (AMD EPYC).", "r²SCAN+rVV10 relaxation of a clean slab (64 atoms): 483 s on 16 vCPUs (AMD EPYC).", "search for sites and paths on the learned potential PET-MAD-S v1.6.0 (65 atoms): 235 s on 8 vCPUs (AMD EPYC).", "r²SCAN+rVV10 single points that steer the search in the DFT code (65 atoms): 30 s on one H100.", "search for sites and paths on the learned potential PET-MAD-S v1.6.0, corrected to the DFT points so far, 3 runs (65 atoms): 84 to 171 s each on 8 vCPUs (AMD EPYC, Intel Xeon).", "r²SCAN+rVV10 points that settle a minimum, and its search for lower states, in the DFT code, 2 runs (65 atoms): 47 to 49 s each on one H100.", "r²SCAN+rVV10 points that settle a saddle, and its search for lower states, in the DFT code (65 atoms): 82 s on one H100.", "r²SCAN+rVV10 single point of a clean slab, with the search for lower states, in the DFT code (64 atoms): 1,715 s on 16 vCPUs (Intel Xeon).", "r²SCAN+rVV10 states of a free atom in the DFT code (1 atoms): 449 s on 8 vCPUs (Intel Xeon).", "r²SCAN+rVV10 single points for the adatom's vibrations in the DFT code, 2 runs (65 atoms): 24 to 27 s each on one H100.", "PBEsol relaxation of a bulk metal in the DFT code (2 atoms): 9 s on 8 vCPUs (AMD EPYC).", "PBEsol relaxation of a clean slab, 2 runs (64 atoms): 23 to 319 s each on 16 vCPUs (AMD EPYC).", "PBEsol single point of a clean slab, with the search for lower states, in the DFT code (64 atoms): 318 s on 16 vCPUs (AMD EPYC).", "PBEsol states of a free atom in the DFT code (1 atoms): 44 s on 8 vCPUs (Intel Xeon).", "PBEsol points that settle a minimum, and its search for lower states, in the DFT code, 2 runs (65 atoms): 25 to 26 s each on one H100.", "PBEsol points that settle a saddle, and its search for lower states, in the DFT code (65 atoms): 44 s on one H100.", "RPBE relaxation of a bulk metal in the DFT code (2 atoms): 9 s on 8 vCPUs (AMD EPYC).", "RPBE relaxation of a clean slab, 2 runs (64 atoms): 32 to 323 s each on 16 vCPUs (AMD EPYC).", "RPBE single point of a clean slab, with the search for lower states, in the DFT code (64 atoms): 361 s on 16 vCPUs (AMD EPYC).", "RPBE states of a free atom in the DFT code (1 atoms): 73 s on 8 vCPUs (AMD EPYC 9755).", "RPBE points that settle a minimum, and its search for lower states, in the DFT code, 2 runs (65 atoms): 34 to 39 s each on one H100.", "RPBE points that settle a saddle, and its search for lower states, in the DFT code (65 atoms): 45 s on one H100."]}